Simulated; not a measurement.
{"formula": "Mg3AuGa3Ge2", "space_group": "P-62m", "property": "optical response and colour of a metal", "method": {"name": "r²SCAN", "program": "dft", "known_error": "In our tests on 21 metals, its reflectance near 633 nm missed the measured one by 4 percentage points in the median, but by 19 to 28 in copper, TiN and AuAl₂, and in an earlier test by 38 in VN."}, "notes": ["The spectrum is that of independent particles, without local fields or spin–orbit coupling. The free electrons' damping isn't calculated, but taken as 0.1 eV. The transitions between bands are smeared by 0.1 eV, and their lifetimes, which would smooth peaks and dips, are left out.", "A reflectance is a flat surface's at normal incidence, and the colour is that of its mirror reflection in daylight. They and ε are means over polarisations. The film is free-standing and has that mean ε, and the sunlight is AM1.5G. The sphere is far smaller than the wavelength, and a value for a range is a mean over photon energy. The dip is the lowest clear local minimum from 390 to 750 nm, and its place is only rough.", "The lowest plasmon is taken as the first energy at which ε₁ rises through zero with an ε₂ under 2, or under 5 if that zero is sharp. The strongest peak of energy loss can lie far higher. Over 8 eV ε₁ often grazes zero, so the plasmon can be many eV wide, and another zero could have counted. Its energy hasn't been tested against measurement."], "values": {"unscreened_plasma_energy_of_free_electrons_eV": 4.71, "least_unscreened_plasma_energy_over_polarisations_eV": 4.57, "polarisation_of_plasmon_and_onset": "none, as they are those of the mean ε", "lowest_plasmon_eV": 14.71, "interband_onset_eV": null, "reflectance_percent": {"450 nm": 66, "550 nm": 60, "633 nm": 64, "650 nm": 64}, "permittivity_at_633_nm": {"ε1": 6.3, "ε2": 43}, "dip_in_reflectance": {"wavelength_nm": 520, "reflectance_percent": 60}, "interband_ε2": {"0.5 eV": 19, "0.75 eV": 28, "1 eV": 33, "1.25 eV": 29, "1.5 eV": 34, "2 eV": 43, "3 eV": 26, "5 eV": 5.5}, "colour_CIELAB": {"L*": 83, "a*": 4, "b*": -3, "C*": 5}, "sunlight_absorbed_by_an_opaque_piece_percent": 38, "daylight_through_a_10_nm_film_percent": 10, "width_of_hyperbolic_range_eV": 0.0, "absorption_of_a_small_sphere_in_water_um2_per_um3": {"400 to 700 nm": 7.9, "700 to 1350 nm": 3.2}, "mean_interband_ε2_from_800_to_2500_nm": 29}, "structure": {"cell": {"a": 6.798, "c": 4.1}, "sites": [["Mg", "3f", 0.4055, 0, 0], ["Au", "1a", 0, 0, 0], ["Ga", "3g", 0.7471, 0, 0.5], ["Ge", "2d", "1/3", "2/3", 0.5]], "relaxed_in": "r²SCAN", "starting_structure": "a calculated one from the Alexandria database"}, "ground_state": {"method": "r²SCAN", "program": "dft", "energy_above_hull_meV_per_atom": 40, "magnetic_order": "none"}, "notes_on_the_results": {"notes": ["The free electrons' plasma energy is 4.71 eV (4.6 across c and 5.0 along c). The mean ε₁ first rises through zero at 0.67 eV, but with an ε₂ of 27 that is too damped to count as a plasmon. The lowest zero that is sharp, or has little loss, is the plasmon at 14.71 eV.", "Up to 8 eV, the mean ε₂ of the transitions between bands has local peaks of 36 at 0.9 eV and 43 at 2.0 eV. It is already over 1 at 0.3 eV, the lowest energy that is looked at, so no onset is given. A clear window, in which it stays under 1 just above the plasmon, is looked for only where the plasmon lies under 5 eV.", "At 633 nm, by axis, ε is 13 + 56i across c and −6.7 + 18i along c. Depending on the polarisation, it reflects 66% across c and 60% along c, a contrast of 6 points.", "The absorption of a small sphere of it in water has no strong, clear peak between 0.5 and 5 eV, but rises to 62 μm² per μm³ by 5 eV. The sphere's plasmon needs ε₁ near −3.5 and a small ε₂.", "From 2.22 eV to 2.98 eV, ε₁ is negative for one polarisation and positive for another, and that is the widest of several such stretches. But to count as hyperbolic it has to be larger in size than ε₂ in both, and no such range is 0.05 eV wide. Within that stretch it comes nearest at 2.68 eV, where ε is −19 + 36i across c and 10 + 20i along c."]}, "run_times": {"this_property": ["r²SCAN single point with independent-particle optics (9 atoms, 539 k-points, 108 bands, k·p interpolation between the k-points): 96 s on 4 vCPUs (AMD EPYC)."]}}